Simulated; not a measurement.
{"formula": "Ta2Pd8Al", "space_group": "Immm", "property": "orbital make-up of the electronic states", "method": {"name": "r²SCAN, with Löwdin's projections of the states", "program": "our DFT code", "known_error": "In our tests on 61 crystals, our DFT code and VASP agreed within 0.05 eV on a centre and 1 point on a share nine times in ten, but another choice of orbitals often changes a share by 10 to 60% of itself, and typically moves a centre by 0.1 eV, or by 0.3 for an early metal's d and 0.7 for a metal's p."}, "notes": ["Our DFT code projects the states on free atoms' orbitals, made orthogonal by Löwdin's method, and our own script averages over energy, so counts and shares are approximate.", "A shell's centre is the mean energy of the middle 80% of its filled states, over all its element's atoms, and its marks are the means around their 10% and 90% points. Its count includes its share of the bonds, so a formally empty shell has one too.", "Energies are from the Fermi level, and states are counted down to −12 eV, or −17 for Ta 5d and Al 3p. A shell may have gaps between its marks, so its centre is a mean and needn't be a level. Weight in a distant band can pull a mark far out, and the centre too.", "Densities of states are of both spins, and are converged to about 5%, except beside narrow peaks and in dips. Those at the Fermi level are averaged over about 0.1 eV, so beside a steep edge they take in its tail.", "The rest of the states lies in shells that aren't named, such as most elements' outer s, or in no orbital, as between the atoms. Most metals' empty p shells aren't projected on, so their neighbours' counts and shares take in part of that weight.", "These states are calculated without spin–orbit coupling, which would split Ta 5d."], "values": {"filled_shells": {"Ta 5d": {"electrons_per_atom": 3.7, "centre_eV": -3.23, "lower_mark_eV": -5.7, "upper_mark_eV": -0.6}, "Pd 4d": {"electrons_per_atom": 9.2, "centre_eV": -3.59, "lower_mark_eV": -5.5, "upper_mark_eV": -1.7}, "Al 3p": {"electrons_per_atom": 2.2, "centre_eV": -3.57, "lower_mark_eV": -6.1, "upper_mark_eV": -0.8}}, "states_at_the_fermi_level_per_eV_per_atom": 0.36, "mean_states_per_eV_per_atom_in_ranges_from_the_fermi_level": {"−1.5 to 0 eV": 0.58, "−0.3 to 0 eV": 0.36, "0 to 0.3 eV": 0.38, "0 to 1.5 eV": 0.55}, "shares_at_the_fermi_level_percent": {"Ta 5d": 34, "Pd 4d": 33, "Al 3p": 5, "the rest": 27}, "states_at_the_fermi_level_per_eV_per_atom_of_its_element": {"Ta 5d": 0.67, "Pd 4d": 0.16, "Al 3p": 0.19}}, "structure": {"cell": {"a": 4.516, "b": 5.664, "c": 13.32}, "sites": [["Ta", "4i", 0, 0, 0.1886], ["Pd", "4g", 0, 0.243, 0], ["Pd", "4j", 0.5, 0, 0.3178], ["Pd", "8l", 0, 0.2631, 0.3611], ["Al", "2c", 0.5, 0.5, 0]], "relaxed_in": "r²SCAN", "starting_structure": "a calculated one from the Alexandria database"}, "ground_state": {"method": "r²SCAN", "program": "our DFT code", "energy_above_hull_meV_per_atom": 95, "magnetic_order": "none"}, "notes_on_the_results": {"notes": ["Within 1.5 eV of the Fermi level the density of states, per eV and atom and averaged over about 0.1 eV, is highest (1.17) at the lower end of that range. Within 1.5 eV of the Fermi level it is lowest (0.30) at −0.40 eV."]}, "run_times": {"this_property": ["Our DFT code, r²SCAN single point with density of states (11 atoms, 8×8×8 k-mesh, 15×15×15 k-mesh for the density of states): 55 s on 16 vCPUs (Intel Xeon)."]}}